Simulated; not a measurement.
{"formula": "Ag4HgGe2S7", "space_group": "Cc", "property": "point defect", "of": {"defect": "N on S's site", "site": ["S", "4a", 0.2439, 0.1703, 0.8556]}, "method": {"name": "DD-RSH-CAM supercell at one k-point, with the atoms held where r²SCAN left them after a search in PBEsol, and corrected for its size", "program": "VASP 6.6.1, with our DFT code for the band gap and the permittivities, and pydefect 0.10.1 for the correction", "known_error": "Four deep acceptors' levels were 0.4 to 1.2 eV deeper than measured."}, "notes": ["The remaining notes are on the crystal's structure and ground state.", "r²SCAN puts Cu's and Ag's filled d levels too high, so such a compound's gap is typically 0.6 to 1.1 eV too narrow, and can close."], "caution": "Some of these results are doubtful; see the notes after them.", "values": {"stable_charges": null, "transition_levels": null}, "structure": {"cell": {"a": 17.621, "b": 6.818, "c": 10.585, "beta": 92.79}, "sites": [["Ag", "4a", 0, 0.1067, 0], ["Ag", "4a", 0.0644, 0.2815, 0.3645], ["Ag", "4a", 0.2144, 0.3136, 0.0716], ["Ag", "4a", 0.2775, 0.1711, 0.4555], ["Hg", "4a", 0.4293, 0.1648, 0.186], ["Ge", "4a", 0.1385, 0.179, 0.7119], ["Ge", "4a", 0.3487, 0.3291, 0.7844], ["S", "4a", 0.0495, 0.3299, 0.8215], ["S", "4a", 0.1074, 0.1254, 0.1683], ["S", "4a", 0.1638, 0.3384, 0.5404], ["S", "4a", 0.2439, 0.1703, 0.8556], ["S", "4a", 0.3147, 0.3594, 0.2522], ["S", "4a", 0.3902, 0.1855, 0.6122], ["S", "4a", 0.4342, 0.2882, 0.9418]], "relaxed_in": "r²SCAN", "starting_structure": "a calculated one from the Materials Project"}, "ground_state": {"method": "r²SCAN", "program": "our DFT code", "energy_above_hull_meV_per_atom": 3, "magnetic_order": "none"}, "notes_on_the_results": {"notes": ["Charges from +1 to −1 were calculated, in a supercell of 84 atoms whose images lie 10.6 Å apart. There, at one mean-value k-point, away from Γ, VASP relaxed ten defect structures with PBEsol, and then, with r²SCAN, the best at each charge that the defect held. A relaxation stops, often at its first step in the second functional, once it is predicted to gain under 4 meV more in the first or 8 meV in the second, and that gain is counted. One that runs out of steps may have up to 50 meV left. The size correction (after Kumagai and Oba) uses a static permittivity of 11.6 to 14.5 by axis. Of three sites it is on the one that is lowest at a charge of −1, by 0.62 and 0.66 eV in PBEsol. Its other charges were started only there, and on another site its levels may differ. Of the seven sites that S has, only three were calculated.", "VASP then ran DD-RSH-CAM on two of the defect's structures and on the perfect cell, with the atoms held. Those are the states that were stable in r²SCAN or might become so, and the hybrid hasn't tested any other charge. The valence-band top is the perfect cell's highest level, moved by r²SCAN's step from its k-point to the true top, and the gap of 2.0 eV is DD-RSH-CAM's by our DFT code. These values leave out spin–orbit coupling, which hardly changes the ground state's gap. DD-RSH-CAM's share of exact exchange falls from 100% at short range to 14% at long range, which is the inverse of the crystal's electronic permittivity, and is half way between at 0.4 Å.", "Its levels in DD-RSH-CAM aren't settled, since at a charge of 0 a carrier has a wide orbital, which in so small a cell gains up to 0.2 eV too much by exchange with itself.", "Counting from the valence-band top, the study from r²SCAN's energies, in HSE06's gap of 1.6 eV, has (0/−1) shallow, about 0.091 eV from the valence-band top by a hydrogen-like model.", "These further numbers aren't settled. By DD-RSH-CAM's own states, at 0 and −1, (0/−1) lies 0.24 eV above the valence-band top. The energy of so spread a hole depends on the cell. At its one k-point, the perfect crystal's highest filled level lies 0.15 eV below the valence-band top, and the hole gains up to 0.20 eV by exchange with itself."]}, "run_times": {"this_property": ["Our DFT code, r²SCAN DFPT permittivity and Born charges with their ground state (28 atoms, 45 k-points, 144-point k-mesh for the density and further k-points of its own for the field's response): 8.1 min on 16 vCPUs (AMD EPYC).", "Our DFT code, RPA@r²SCAN dielectric matrix at one q-point with its ground state (28 atoms, 3 k-points, 2,649 empty bands, 100 eV screening cutoff): 4.4 min on 16 vCPUs (AMD EPYC).", "Our DFT code, DD-RSH-CAM single point (28 atoms, 30 k-points): 9.1 min on 32 vCPUs (AMD EPYC).", "Our DFT code, DD-RSH-CAM's screened stand-in single point with band energies (28 atoms, 30 k-points, bands at 3 k-points): 9.4 min on 32 vCPUs (AMD EPYC).", "Our DFT code, HSE06 single point with band energies (28 atoms, 30 k-points, bands at 3 k-points): 9.1 min on 32 vCPUs (AMD EPYC).", "Our DFT code, r²SCAN single point with band energies (28 atoms, 30 k-points, bands at 4 k-points): 18 s on 16 vCPUs (AMD EPYC).", "Our DFT code, r²SCAN DFPT Γ-point phonons, permittivity and Born charges with their ground state (28 atoms, 45 k-points, 144-point k-mesh for the density and further k-points of its own for the field's response): 14 min on 16 vCPUs (AMD EPYC).", "Our DFT code, r²SCAN DFPT Γ-point phonons with their ground state (28 atoms, 162 k-points): 23 min on 16 vCPUs (AMD EPYC).", "pydefect, finite-size charge corrections, 10 runs: 2 to 3 s each on 4 vCPUs, summing to 27 s.", "Its runs, timed or not, include those on the perfect crystal, and the semilocal search for the defect's structures."]}}